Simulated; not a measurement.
{"formula": "Fe7ZnAl4", "space_group": "P-3m1", "property": "magnetocrystalline anisotropy and orbital moments", "method": {"name": "r²SCAN with spin–orbit coupling, by second variation with a local stand-in for r²SCAN's exchange–correlation kernel in the spins' response", "program": "dft", "known_error": "On 20 ferromagnetic metals in our tests, given their measured structures and orders, it had the measured easy direction for 15 and the anisotropy constant within a factor of two for 10, but another order can reverse its sign."}, "notes": ["Orbital moments are means over a site's atoms, within atomic spheres, in second variation, and positive where parallel to the atom's spin.", "The anisotropy field is 2K/M, the magnetic hardness is √(K/μ₀M²), and the bound on the energy product is for a coercivity as large as that field.", "The finest k-mesh has 1,944 points, with 91 empty bands and a smearing of 0.1 eV.", "The anisotropy is for 0 K, and includes the dipolar energy. We haven't tested the orbital moments against measurements.", "An element's sites are numbered as they come in the structure.", "The remaining notes are on the crystal's structure and ground state.", "r²SCAN puts the magnetic metals Cr, Fe and Co too low in energy beside many of their compounds, so one that has been made can seem unstable, most of all where that element is among its competing phases.", "r²SCAN can give a metal moments that are too large, or that the real one lacks, and can choose the wrong order."], "structure": {"cell": {"a": 4.139, "c": 10.144}, "sites": [["Fe", "1a", 0, 0, 0], ["Fe", "2c", 0, 0, 0.2384], ["Fe", "2d", "1/3", "2/3", 0.1825], ["Fe", "2d", "1/3", "2/3", 0.4231], ["Zn", "1b", 0, 0, 0.5], ["Al", "2d", "1/3", "2/3", 0.6678], ["Al", "2d", "1/3", "2/3", 0.9237]], "relaxed_in": "r²SCAN", "starting_structure": "a calculated one from the Alexandria database"}, "values": {"anisotropy_constant_MJ_per_m3": 0.49, "anisotropy_energy_meV_per_magnetic_atom": 0.066, "easy_axis": "c", "direction_is_clear_of_the_k_point_error": true, "anisotropy_field_T": 0.96, "magnetic_hardness_parameter": 0.61, "bound_on_the_energy_product_kJ_per_m3": 332, "spin_magnetisation_T": 1.29, "orbital_moments_μB": {"spins along c": {"Fe1": 0.069, "Fe2": 0.042, "Fe3": 0.045, "Fe4": 0.061, "Al2": 0.002}, "spins along a": {"Fe1": 0.052, "Fe2": 0.043, "Fe3": 0.045, "Fe4": 0.053, "Al2": 0.002}}}, "ground_state": {"method": "r²SCAN", "program": "dft", "energy_above_hull_meV_per_atom": 59, "magnetic_order": "ferromagnetic"}, "notes_on_the_results": {"notes": ["Spin–orbit coupling is added to the collinear state by second variation. In r²SCAN the spin moments within atomic spheres are Fe1 2.26, Fe2 2.62, Fe3 2.58, Fe4 2.58, Zn −0.05, Al1 −0.09, Al2 −0.09 μB.", "The easy axis is c. Spins at right angles to it, along a, cost 0.066 meV per magnetic atom more, so K = 0.49 MJ/m³, to within about 0.02 from the k-points and their smearing.", "In meV per magnetic atom, the energy along a less that along c is made of +0.053 from spin–orbit coupling in second variation and +0.013 from the dipolar fields of every atom's moment (without a sample's shape). Half the change in each element's spin–orbit energy is Fe +0.050, Zn +0.001, Al +0.001. That splits what two elements cause together equally between them, and would add up to the first part if second order were exact."]}, "run_times": {"this_property": ["r²SCAN single point with force-theorem magnetic anisotropy, 2 runs (12 atoms, 243 k-points, spin-polarised): 18 s and 46 s (1,944-point k-mesh for the non-self-consistent bands) on 16 vCPUs (AMD EPYC).", "pymatgen, Ewald sums of magnetic dipoles: 1 s on 4 vCPUs (AMD EPYC).", "Together these used 17 vCPU-minutes."]}}